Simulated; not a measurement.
{"formula": "KLi2NpBr6", "space_group": "R3", "property": "Bader charges", "method": {"name": "r²SCAN+U (U = 1 eV on Np), with Bader's analysis of the density", "program": "our DFT code", "known_error": "In our tests on over 100 crystals, our DFT code's and VASP's mean charges of an element differed by 0.01 e in the median, and by about 0.3 e at most, in perchlorates, where our DFT code's match a calculation with all the electrons."}, "notes": ["A Bader charge is not an oxidation state: in a salt it's usually smaller, and in an alloy it also counts how the atoms share the space.", "Our own script averages the atoms' charges, and gives any maximum of the density on a bond between two like atoms of a non-metal or metalloid to those atoms.", "The values leave out spin–orbit coupling.", "The remaining notes are on the crystal's structure and ground state.", "The ground state's moments on neptunium are the spins alone, without the orbital moments that spin–orbit coupling brings. The real moments on neptunium, and their order, may be quite different, or they may vanish.", "r²SCAN+U can choose the wrong magnetic order, or give one to a crystal that really has none."], "caution": "The crystal's structure or ground state is in some doubt; see the notes after the results.", "structure": {"cell": {"a": 7.309, "c": 19.788}, "sites": [["K", "3a", 0, 0, 0], ["Li", "3a", 0, 0, 0.2108], ["Li", "3a", 0, 0, 0.7147], ["Np", "3a", 0, 0, 0.5179], ["Br", "9b", 0.0006, 0.3596, 0.4534], ["Br", "9b", 0.084, 0.7437, 0.284]], "relaxed_in": "r²SCAN+U (U = 1 eV on Np)", "starting_structure": "a calculated one from the Alexandria database"}, "values": {"mean_charges_e": {"K": 0.86, "Li": 0.92, "Np": 2.01, "Br": -0.78}, "mean_basin_volumes_Å3": {"K": 21.8, "Li": 4.2, "Np": 23.0, "Br": 41.4}}, "ground_state": {"method": "r²SCAN+U", "program": "our DFT code", "energy_above_hull_meV_per_atom": 49, "magnetic_order": "ferromagnetic", "kind_of_order_is_decided_in_this_method": false}, "notes_on_the_results": {"notes": ["The remaining notes are on the crystal's structure and ground state.", "The magnetic order is undecided, since the lowest states are too close to rank with confidence. The spins lie 7.3 Å or more apart and hardly couple, so they would be paramagnetic at all but the lowest temperatures."]}, "run_times": {"this_property": ["Our DFT code, r²SCAN+U single point with Bader charges (10 atoms, 128 k-points, spin-polarised): 30 s on 16 vCPUs (Intel Xeon)."]}}